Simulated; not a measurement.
{"formula": "PuBrF2", "space_group": "Cmcm", "property": "relaxed structure and formation energy", "method": {"name": "r²SCAN+U (U = 1 eV on Pu)", "program": "dft", "known_error": "On 18 oxides and halides of Np and Pu in our tests, each left out of the fit of its elements' energies, it missed measured formation enthalpies by 0.04 eV per atom on average, but, partly against estimated enthalpies, it put some halides 0.05 to 0.27 too low."}, "notes": ["A learned potential took the relaxation's first steps, and DFT finished it. No distortion of lower symmetry was looked for, except any that an order of spins or orbitals brings, so the crystal may be unstable against one.", "The values with spin–orbit coupling rest on a further run, with no atom moved and the spins started along c. All the others leave it out.", "The hull is built from a list of measured and predicted phases of these elements, in the same method. Most of those were relaxed by a learned potential and then loosely by DFT, which in a few left the potential's cell as it was.", "The energies of the metals with a U, and of O₂, F₂ and Cl₂, each have a shift that is fitted to measured formation enthalpies.", "The density takes Pu's mass number as 244.", "The formation energy is relative to Pu's fitted energy, solid Br₂ and F₂'s fitted energy.", "Our list of phases has no other structure of this formula, so none was compared.", "The moments on plutonium are the spins alone, without the orbital moment, which opposes the spin and is usually as large or larger. The real moments on plutonium, and their order, may be quite different, or they may vanish. With five 5f electrons plutonium's real moment is about 1 μB at most, and with six it is zero, so a larger spin here doesn't mean a larger real moment.", "Plutonium has no stable isotope, so this crystal is radioactive.", "The formation energy isn't corrected for spin–orbit coupling.", "In our tests on NpO₂ and PuO₂, the gap in r²SCAN+U was 0.9 to 1.4 eV too narrow (against the measured gaps in McCleskey et al., J. Appl. Phys. 113, 013515, 2013).", "r²SCAN+U can choose the wrong magnetic order, or give one to a crystal that really has none."], "caution": "Some of these results are doubtful; see the notes after them.", "values": {"formation_energy_eV_per_atom": -3.465, "energy_above_hull_meV_per_atom": 24, "band_gap_eV": 1.24, "gap_is_direct": true, "least_direct_gap_eV": 1.24, "density_g_per_cm3": 7.88, "volume_Å3_per_atom": 19.07, "magnetic_order": "ferromagnetic", "kind_of_order_is_decided_in_this_method": false, "net_moment_μB_per_formula_unit": 5.0, "band_gap_with_spin_orbit_eV": 1.2, "dimensions_of_bonding": 3, "is_polar": false, "nearest_neighbours_Å": {"Pu–F": 2.41, "Pu–Br": 3.01}, "neighbours": {"Pu": "6 F (2 at 2.41 and 4 at 2.43 Å) and 3 Br (1 at 3.01 and 2 at 3.11 Å)", "Br": "3 Pu (1 at 3.01 and 2 at 3.11 Å)", "F": "3 Pu (1 at 2.41 and 2 at 2.43 Å)"}, "shortest_distances_of_other_pairs_Å": {"Pu–Pu": 4.0}, "lowest_mixture_of_other_formulas": [{"formula": "PuF3", "space_group": "P6_3cm", "share_of_atoms": 0.5, "formation_energy_eV_per_atom": -4.229, "structure_is_by_analogy": true}, {"formula": "PuBr2F", "space_group": "Cm", "share_of_atoms": 0.5, "formation_energy_eV_per_atom": -2.749, "structure_is_from": "Alexandria"}], "energy_above_that_mixture_meV_per_atom": 24}, "structure": {"cell": {"a": 3.998, "b": 10.797, "c": 7.07}, "sites": [["Pu", "4c", 0, 0.2279, 0.25], ["Br", "4c", 0, 0.9488, 0.25], ["F", "8f", 0, 0.314, 0.5645]], "relaxed_in": "r²SCAN+U (U = 1 eV on Pu)", "before_relaxation": {"source": "a calculated one from the Alexandria database", "space_group": "Cmcm", "cell": {"a": 3.972, "b": 10.807, "c": 7.224}, "sites": [["Pu", "4c", 0, 0.2284, 0.25], ["Br", "4c", 0, 0.9518, 0.25], ["F", "8f", 0, 0.312, 0.5689]]}}, "notes_on_the_results": {"notes": ["Through its 3 Br and 6 F, Pu shares faces with 2 Pu, edges with 4 Pu, and corners with 4 Pu.", "The magnetic order is undecided, since the lowest states are too close to rank with confidence.", "The gap depends on the order: in r²SCAN+U and on the same k-points, another state, with opposed spins and no net moment, has a gap that is 0.05 eV wider.", "Occupations of the f shells' natural orbitals, out of 1 for each spin, with U = 1 eV on Pu: Pu, majority 0.99 × 5, 0.05, 0.04 and minority 0.04, 0.03, 0.02 × 2, 0.01 × 3. These 5f orbitals are found without spin–orbit coupling, which would mix them, so the real states are combinations of them.", "The electrons with a U may settle in several states, and this is the lowest that a search found in this cell.", "The band gap is direct, at the zone-boundary point k = (0, 1, 0). Both edges of the gap belong to the majority spin. Here k is in the reciprocal axes of the conventional cell."]}, "run_times": {"relaxation_and_ground_state": ["The learned potential PET-OMat, first guess at the structure, which DFT may not use (8 atoms): 10 s on 4 vCPUs (AMD EPYC).", "r²SCAN+U single point, 18 runs (spin-polarised): from 15 s (16 atoms, 24 k-points, light settings) to 2.6 min (8 atoms, 320 k-points) on 4 vCPUs, summing to 14 min.", "r²SCAN+U single point, 3 runs (spin-polarised): from 18 s (32 atoms, 15 k-points, light settings) to 2.6 min (32 atoms, 80 k-points) on 16 vCPUs (Intel Xeon), summing to 4.1 min.", "r²SCAN+U search for the lowest filling of the orbitals, 2 runs (8 atoms, 24 k-points, spin-polarised, light settings): 16 to 28 s each on 4 vCPUs.", "r²SCAN+U relaxation (8 atoms, 72 k-points, spin-polarised, 9 steps): 3.5 min on 4 vCPUs (Intel Xeon).", "r²SCAN+U single point with band energies (8 atoms, 320 k-points, bands at 84 k-points, spin-polarised): 43 s on 16 vCPUs (Intel Xeon).", "r²SCAN+U single point with band energies, 2 runs (8 atoms, spin-polarised): 28 s (45 k-points, bands at 12 k-points) and 99 s (320 k-points, bands at 4 k-points) on 4 vCPUs (Intel Xeon).", "r²SCAN+U+SOC single point with band energies (8 atoms, 45 k-points, bands at 12 k-points): 2.0 min on 4 vCPUs (Intel Xeon).", "Together these used 2.8 vCPU-hours."]}}